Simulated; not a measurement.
{"fragment": "HCl", "formula": "HCl", "covered_by": "O*, 16 in the cell, or 11.8 a nm²", "face": "Mo₃Si(110)", "about": "Part of a network of reactions for the thermal atomic layer deposition of Mo3Si on itself. The slab was cut from the crystal at rev-vdW-DF2's lattice (a = 4.891 Å), and is 6.7 Å thick, with its lowest 44% of atoms held and Si outermost. In rev-vdW-DF2 it had the lowest surface energy of 15 endings of 5 low-index faces that aren't polar, each in its smallest cell, at chemical potentials midway between those of the film's equilibria with its two neighbouring solids. In rev-vdW-DF2's tests of this slab with Cl, CO and an adatom, a finer k-mesh than the energies' moved an energy of adsorption by up to 0.008 eV (0.5%), a wider cell (where the site was the same) by 0.005 eV (0.3%), and more held layers by 0.05 eV (3.1%), where the percentages are of those energies' mean size.", "method": "Plane-wave PAW DFT in our DFT code. rev-vdW-DF2 made the structures and vibrations, from starts that learned potentials proposed, and r²SCAN+rVV10, optB88-vdW and RPBE are single points on those structures. optB88-vdW is close kin to rev-vdW-DF2, so their agreement shows little. RPBE has no dispersion, so it binds large fragments too weakly, to the slab and to each other. A star marks what is adsorbed. Energies are electronic, with no zero-point energy unless they say so. PET-MAD ran with D3 dispersion. The slab is Mo48Si24, with its lowest 32 atoms held, in a cell of 1.35 nm² by 22.5 Å, with a dipole correction. Its k-mesh is 2×2 shifted for structures and 3×3 shifted for energies, which are extrapolated from a Gaussian smearing of 0.2 eV. Each energy had a search for lower electronic states. rev-vdW-DF2's also tested for a magnet, and the other methods have spin only where it found one. In a bond or a structure the slab's atoms are marked (s) and the layer's (l), and z is from the slab's highest atom under the layer alone. Atoms count as bonded within 1.22 times the sum of their covalent radii plus 0.1 Å, and hollows of different stacking aren't told apart. Wavenumbers are with the slab held still, so by the reduced mass the stretch of a bond to one of its atoms is too low, by up to about half where that atom is much the lighter. The layer is held still too, so the stretch of a heavy atom's bond to one of its light atoms can be several times too low. The layer's copies are spectators, and whatever the equation names is added to them. Every structure has that same count, which stay whole on the slab but are arranged anew, and its energy is taken against the layer alone, as its own search arranged it, which needn't be the lowest way. What is added can squeeze the spectators into the rest of a small cell, which can cost more than on a wide face at this coverage. Only a metal atom that is added, bare or in a complex, may bond to spectators, and not if one of its ligands is their like. Any other bond to one counts as another species, and so as another step. Whether such a layer would form, or last at a process's temperature, isn't tested here.", "the_layer_alone_in_rev-vdW-DF2": {"copies_by_their_bonds": {"O to 2 Mo and 1 Si": 14, "O to 2 Si": 2}, "it_rebuilds_the_face": "It moves atoms of the slab by up to about 1.1 Å."}, "known_errors": ["Against 9 binding energies of H, O and small molecules on Ru, Rh and Ir, derived from measurements, the mean absolute error was 0.33 eV (29% of the mean size) in rev-vdW-DF2, 0.49 (43%) in r²SCAN+rVV10, 0.33 (29%) in optB88-vdW and 0.29 (25%) in RPBE. In rev-vdW-DF2, all of them were too strong. RPBE's error is mostly that of NH₃ and two alkanes, which it binds too weakly or not at all. In rev-vdW-DF2, 7 differences between them of over 0.2 eV (0.61 on average) were 25% off, and 100% had the right sign. So rev-vdW-DF2 missed our pass mark (0.2 eV and 25%, with differences under 50% off and 85% right in sign). Trends between faces are barely tested. No measured case had a halogen, a precursor or a large ligand, or was on Mo or a compound.", "That check is of clean faces. Among spectators only two values were checked, water's binding among O on Ru and CO's barrier to burning among O on Rh (with 0.44 of a layer, against the measured 0.5), and the mean absolute error was 0.18 eV (20% of the mean size) in rev-vdW-DF2, 0.33 (37%) in r²SCAN+rVV10, 0.18 (21%) in optB88-vdW and 0.27 (30%) in RPBE. These are too few for a pass.", "A lower arrangement may exist. A fragment that is no step's reactant has seldom had such a start.", "Of 161 random states and tops on covered faces, a search twice as long from another seed found one lower by over 0.1 eV for 29 (18%), by 1.12 eV at most, and only a higher one for 25. It found one for 1 of the 2 that had none.", "In 14 random cases with no spin in the narrower cells, VASP's r²SCAN+rVV10 gave the saddles' heights over their two ends within 0.008 eV of this program's on average (1.0% of their mean size), and 0.04 eV at worst."], "search": "The learned potential PET-MAD relaxed 120 starts, and then 64 changes to the lowest. Some were set aside, as it bonded to a spectator (40 starts); it broke up (6 starts). Another learned potential relaxed the lowest again. DFT relaxed 5 of the proposed structures.", "reaction": "HCl(g) → HCl*", "its_energy_eV": {"covered": {"rev-vdW-DF2": -0.37, "r²SCAN+rVV10": -0.5, "optB88-vdW": -0.42, "RPBE": 0.1, "range": "0.60 eV, 173% of their mean size (0.13 eV without RPBE)", "signs": "differ, but only by RPBE's"}, "clean": {"rev-vdW-DF2": -0.29, "r²SCAN+rVV10": -0.32, "optB88-vdW": -0.3, "RPBE": 0.12}}, "rise_from_the_clean_face_eV": {"rev-vdW-DF2": -0.08, "r²SCAN+rVV10": -0.18, "optB88-vdW": -0.12, "RPBE": -0.02, "range": "0.16 eV, of values near zero (0.10 eV without RPBE)", "signs": "too near zero to tell"}, "in_rev-vdW-DF2": {"bonded": "no bond to the slab", "bonded_on_the_clean_face": "no bond to the slab", "bonds_to_the_slab_Å": "none, and the nearest contact is 2.77 Å", "own_bonds_Å": {"Cl1–H2": 1.35}, "bader_charge_e": 0.06, "bader_charges_e": {"Cl1": -0.34, "H2": 0.39}, "work_function_eV": {"the_layer_alone": 5.89, "with_it": 5.84}, "wavenumbers_cm-1": "58 62 91 570 736 2127", "to_the_nearest_spectators_Å": ["H2–O(l) 1.69", "Cl1–O(l) 3.34", "H2–O(l) 3.75"], "structure_Å": "Cl1 0.00 0.00 2.10; H2 -1.03 -0.69 1.57; O(l) -2.07 -1.22 0.36; O(l) 0.48 -2.81 0.36; O(l) -3.32 -3.62 1.03"}, "doubts": ["Some of these results are doubtful; see the notes after them."], "notes_on_the_results": {"doubts": ["HCl*, with the layer, moves an atom of the slab by about 1.12 Å, so it doesn't simply lie on the face as that was cut.", "In rev-vdW-DF2 2 of 5 starts of HCl* didn't stay as they were. The lowest of those became Cl* + H*, 0.67 eV below the given state, which may be short-lived."]}, "run_times": ["a search for a fragment's layers with the learned potential PET-MAD (104 atoms): 3,660 s on 16 vCPUs (AMD EPYC).", "anneals by molecular dynamics, and relaxations with a learned potential, and not DFT (88 atoms): 90 s on one shared H100.", "relaxations with a learned potential, and not DFT, 2 runs (88 to 90 atoms): 2 to 3 s each on one shared H100.", "rev-vdW-DF2 relaxation of a slab in our DFT code, 10 runs (88 to 90 atoms): 54 to 409 s each on 16 vCPUs (AMD EPYC, Intel Xeon).", "rev-vdW-DF2 single point on a slab in our DFT code, with a search for lower electronic states, 3 runs (88 to 90 atoms): 33 to 711 s each on 16 vCPUs (AMD EPYC, Intel Xeon).", "a search for a fragment's poses with the learned potential PET-MAD (74 atoms): 133 s on 16 vCPUs (AMD EPYC).", "a search for a fragment's poses among spectators with the learned potential PET-MAD (90 atoms): 570 s on 16 vCPUs (AMD EPYC).", "r²SCAN+rVV10 single point on a slab in our DFT code, with a search for lower electronic states, 2 runs (88 to 90 atoms): 220 to 353 s each on 16 vCPUs (AMD EPYC, Intel Xeon).", "optB88-vdW single point on a slab in our DFT code, with a search for lower electronic states, 2 runs (88 to 90 atoms): 59 to 63 s each on 16 vCPUs (AMD EPYC).", "RPBE single point on a slab in our DFT code, with a search for lower electronic states, 2 runs (88 to 90 atoms): 64 to 92 s each on 16 vCPUs (AMD EPYC, Intel Xeon).", "rev-vdW-DF2 force constants of an adsorbate by finite differences in our DFT code (90 atoms): 302 s on 16 vCPUs (Intel Xeon)."]}